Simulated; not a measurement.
{"formula": "KCr5Te6Se2", "space_group": "C2/m", "property": "band gap", "method": {"name": "HSE06, without phonons or spin–orbit coupling", "program": "dft", "known_error": "In our tests HSE06 left no gap in two magnets that are measured to have one of about 1 eV or more."}, "notes": ["The calculation keeps the crystal's symmetry, so it could miss a gap that needs orbitals or charges to order, or atoms to pair.", "The remaining notes are on the crystal's structure and ground state.", "Without a U, r²SCAN+rVV10 can turn an insulating sulfide or selenide with moments into a metal, as r²SCAN did GaV₄S₈ in our tests, though most such metals had no gap in HSE06 either.", "r²SCAN+rVV10 can give a metal moments that are too large, or that the real one lacks, and can choose the wrong order.", "r²SCAN's large moments on Cr made several metals' volumes over 5% too large in our tests."], "structure": {"cell": {"a": 19.814, "b": 3.887, "c": 9.534, "beta": 102.9}, "sites": [["K", "2a", 0, 0, 0], ["Cr", "2d", 0, 0.5, 0.5], ["Cr", "4i", 0.1539, 0, 0.4827], ["Cr", "4i", 0.2036, 0, 0.8339], ["Te", "4i", 0.0695, 0, 0.6742], ["Te", "4i", 0.2608, 0, 0.3432], ["Te", "4i", 0.3334, 0, -0.0002], ["Se", "4i", 0.411, 0, 0.6533]], "relaxed_in": "r²SCAN+rVV10", "starting_structure": "a calculated one, made by putting other elements into a structure from the Materials Project or the Crystallography Open Database and relaxing it with the learned potential PET-OMat"}, "values": {"band_gap_eV": 0.0}, "ground_state": {"method": "r²SCAN+rVV10", "program": "dft", "energy_above_hull_meV_per_atom": 30, "band_gap_eV": 0.0, "band_gap_with_spin_orbit_eV": 0.0, "magnetic_order": "ferromagnetic"}, "notes_on_the_results": {"notes": ["It isn't counted as a half-metal in HSE06: the minority spin has a gap of 1.41 eV, but the Fermi level lies at or beyond its lower edge.", "The remaining notes are on the crystal's structure and ground state.", "The crystal lies 30 meV per atom above another structure of this formula, one from our own calculations in space group C2/m too but with its atoms arranged differently."]}, "run_times": {"this_property": ["HSE06 single point with band energies, 2 runs (14 atoms, 60 k-points, bands at 6 k-points, spin-polarised): 2.0 to 4.4 min each on 32 vCPUs (Intel Xeon).", "PBEsol+U single point, 6 runs (14 atoms, 10 k-points, spin-polarised): 16 to 30 s each on 4 vCPUs (Intel Xeon), summing to 2.5 min.", "PBEsol+U search for the lowest filling of the orbitals (14 atoms, 10 k-points, spin-polarised, light settings): 4.3 min on 4 vCPUs (Intel Xeon).", "Together these used 3.8 vCPU-hours."]}}